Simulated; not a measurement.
{"formula": "BaSbO2F", "space_group": "Cmcm", "property": "spin–orbit splittings at the band edges", "method": {"name": "r²SCAN with spin–orbit coupling", "program": "dft", "known_error": "In our tests on 11 semiconductors with no atom heavier than tellurium, r²SCAN's split-off energies were typically 5% under the measured ones (in Carrier and Wei, arXiv:cond-mat/0403409), while its gaps are usually too narrow, and its spin splittings have had only one test against measurement (Sakano et al., arXiv:1205.3005)."}, "notes": ["The bands, and so the gap, were made self-consistent with spin–orbit coupling, with no atom moved.", "The crystal has an inversion, which with time reversal keeps every level twofold, so no band's spins are split.", "Coordinates of k are in the reciprocal axes of the conventional cell.", "The remaining notes are on the crystal's structure and ground state.", "The gap in r²SCAN is typically 20 to 30% too narrow, by our tests."], "structure": {"cell": {"a": 5.56, "b": 12.583, "c": 5.328}, "sites": [["Ba", "4c", 0, 0.1456, 0.25], ["Sb", "4c", 0, 0.4282, 0.25], ["O", "8e", 0.2735, 0, 0], ["F", "4c", 0, 0.7573, 0.25]], "relaxed_in": "r²SCAN", "starting_structure": "a calculated one from the Open Quantum Materials Database"}, "values": {"r²SCAN_gap_without_the_coupling_eV": 3.3, "r²SCAN_gap_with_the_coupling_eV": 3.28, "valence_top_at": "zone-boundary point k = (0.5, 0.5, 0)", "conduction_bottom_at": "near k = (0.47, 0, 0)", "valence_spin_splitting_meV": 0, "valence_spin_splitting_coefficient_α_eV_Å": 0, "conduction_spin_splitting_meV": 0, "conduction_spin_splitting_coefficient_α_eV_Å": 0}, "ground_state": {"method": "r²SCAN", "program": "dft", "energy_above_hull_meV_per_atom": 86, "magnetic_order": "none"}, "notes_on_the_results": {"notes": ["Without the coupling, neither edge is a threefold level that lies clear of the other bands, so no split-off energy is given."]}, "run_times": {"this_property": ["r²SCAN+SOC single point with band energies (10 atoms, 48 k-points, with a search for the band edges over many further k-points): 12 s on 16 vCPUs (AMD EPYC)."]}}